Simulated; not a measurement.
{"material": "amorphous Hf₄₅Ta₂₆Zr₁₆La₁₃ oxide", "family": "amorphous high-κ oxides", "design": {"base": "Hf", "second": "Ta", "second_percent": 26, "third": "Zr", "third_percent": 16, "fourth": "La", "fourth_percent": 13, "nitrogen": 0}, "nominal_atomic_percent": {"Hf": 14.68, "La": 4.24, "O": 67.37, "Ta": 8.48, "Zr": 5.22}, "method": "One cell of this glass, which learned potentials quenched from the melt and DFT then relaxed. One cell's values scatter about the glass's. Springs kept the hot anions from pairing. So fast a quench leaves more disorder than a real glass has, and the composition may really crystallise or unmix. VASP then calculated the cells in r²SCAN+rVV10 at one k-point, without spin. A cell counts as relaxed if no force is over 0.15 eV/Å. A learned potential proposes how the ions follow a strain or a field, and directions in which it slides are pinned. That can leave one cell's modulus a fifth too high. The moduli are Voigt's averages, an upper bound. Neighbours are counted within 1.32 times the cation's usual distance to its three nearest anions, and their means are over the cations. The mean bond length averages each kind of bond's median. The formation energy is from the elements' crystals and molecules, whose runs had their own cutoff and k-meshes, with no correction. The electrons' responses are plain r²SCAN's. The spectrum is of independent electrons on a finer mesh, with the empty bands raised by HSE06's shift. Tauc's line is fitted where α is 30,000 to 200,000 per cm, and no gap is given where it ends well below the cells' lowest transitions. The index is at 633 nm, from ε∞ in a finite field, with that spectrum's dispersion.", "check_against_measurements": {"summary": "Against measurements on dense films and bulk glasses of oxides and oxynitrides, this method's mean error, and its root-mean-square error in a change, were: density 1% low and 5% (45 cases); Young's modulus 18% low and 21% (29 cases); index 1% high and 3% (34 cases); dielectric constant κ 3% low and 37% (76 cases); Tauc gap 13% low and 23% (31 cases, and 1 with no value). Over amorphous materials of all sorts, they were 1% high and 2% for 50 bond lengths, and 1% high and 13% for 53 coordination numbers. No formation energy or thermal conductivity was compared.", "properties": {"density": {"bar": "met", "least_change_taken_as_resolved": "12%"}, "Young's modulus": {"bar": "missed, with an error in a change of 21% (23% among films), against a bar of 11% and 64% for predicting no change", "least_change_taken_as_resolved": "26%"}, "refractive index": {"bar": "missed, with an error in a change of 4.1% among films, against a bar of 3.5% and 19% for predicting no change", "least_change_taken_as_resolved": "7%"}, "dielectric constant κ": {"bar": "missed, with an error in a change of 37% (45% among films), against a bar of 15% and 90% for predicting no change", "least_change_taken_as_resolved": "57%"}, "Tauc gap": {"bar": "missed, with an error in a change of 23%, against a bar of 9% and 39% for predicting no change", "least_change_taken_as_resolved": "26%"}, "mean bond length": {"bar": "missed, with an error in a change of 2.7% among films, against a bar of 2% and 22% for predicting no change", "least_change_taken_as_resolved": "4%"}, "mean coordination number": {"bar": "missed, with an error in a change of 13% (15% among films), against a bar of 10% and 69% for predicting no change", "least_change_taken_as_resolved": "17%"}}}, "atoms_in_the_cell": {"Hf": 15, "La": 4, "O": 68, "Ta": 8, "Zr": 6}, "density_g_per_cm3": 8.027, "youngs_modulus_gpa": 121.747, "mean_coordination": 6.394, "mean_bond_length_angstrom": 2.146, "formation_energy_ev_per_atom": -3.558, "static_dielectric_constant": 20.486, "refractive_index": 2.12, "tauc_gap_ev": 4.878, "bulk_modulus_gpa": 110.87, "shear_modulus_gpa": 46.222, "electronic_dielectric_constant": 4.347, "hse06_gap_between_levels_at_gamma_ev": 4.873, "failures": [], "structure_from_the_learned_potential": {"cubic_cell_side_angstrom": 10.956, "positions_angstrom": {"Hf": [[10.576, 2.9, 2.958], [7.585, 6.343, 6.97], [2.474, 4.291, 2.106], [3.441, 1.451, 10.795], [9.008, 5.694, 0.951], [8.891, 10.158, 10.594], [0.161, 9.356, 2.803], [6.687, 9.574, 8.045], [1.094, 10.152, 8.654], [2.3, 0.993, 3.241], [0.265, 2.563, 6.174], [5.023, 2.317, 4.451], [6.114, 7.656, 10.824], [1.908, 8.823, 5.55], [0.815, 7.565, 0.426]], "La": [[3.333, 6.982, 8.653], [3.572, 7.451, 2.553], [10.181, 6.077, 4.21], [8.313, 2.698, 9.269]], "O": [[2.721, 9.796, 7.36], [3.796, 3.365, 0.531], [0.652, 4.593, 2.889], [1.417, 2.478, 1.821], [1.192, 0.988, 7.531], [10.085, 0.941, 9.98], [1.814, 8.643, 1.812], [10.804, 6.994, 7.698], [1.683, 8.343, 9.671], [7.776, 8.625, 0.034], [3.416, 2.856, 3.344], [8.068, 7.967, 8.268], [10.917, 3.432, 8.036], [7.16, 5.896, 0.105], [7.663, 0.3, 1.059], [10.336, 7.052, 2.024], [3.679, 0.775, 4.829], [1.017, 4.713, 5.75], [8.692, 5.118, 8.024], [3.757, 8.92, 4.578], [3.58, 0.434, 1.699], [4.644, 6.192, 10.446], [7.647, 5.177, 5.214], [0.294, 9.474, 6.662], [2.928, 5.482, 3.797], [7.766, 6.343, 2.688], [1.58, 5.251, 9.203], [9.794, 1.947, 1.307], [1.541, 10.247, 4.192], [0.728, 7.847, 4.297], [5.601, 7.167, 4.197], [0.743, 0.229, 2.04], [9.559, 10.098, 3.934], [7.606, 10.938, 9.125], [5.258, 8.708, 1.367], [7.232, 3.294, 6.99], [6.292, 8.013, 6.519], [2.168, 6.08, 1.082], [9.849, 3.719, 4.977], [2.349, 2.806, 6.426], [5.16, 0.525, 10.61], [5.193, 5.216, 2.175], [5.794, 5.692, 7.51], [5.39, 8.543, 9.196], [4.781, 4.294, 5.307], [6.801, 9.977, 4.179], [9.526, 4.252, 10.468], [2.785, 6.852, 6.231], [9.283, 1.575, 6.177], [4.904, 2.158, 6.595], [1.801, 0.112, 10.379], [6.778, 3.487, 3.703], [6.902, 1.425, 5.193], [7.079, 3.18, 0.439], [3.512, 4.607, 7.658], [8.84, 1.768, 3.729], [10.442, 9.422, 0.768], [1.434, 2.578, 10.367], [5.885, 1.37, 2.682], [10.184, 6.685, 10.472], [9.047, 4.151, 2.32], [3.472, 1.846, 8.775], [5.756, 3.532, 9.25], [0.761, 1.894, 4.35], [8.332, 9.979, 6.568], [10.131, 9.495, 8.958], [8.981, 7.424, 5.824], [5.315, 10.315, 6.659]], "Ta": [[6.425, 5.585, 3.624], [5.348, 3.846, 7.463], [8.379, 0.08, 5.011], [0.41, 1.254, 0.376], [2.835, 5.036, 5.64], [5.534, 9.057, 5.199], [9.747, 8.456, 7.281], [8.046, 3.076, 5.258]], "Zr": [[10.48, 5.375, 8.95], [5.618, 10.769, 1.395], [5.513, 4.481, 0.172], [7.715, 2.162, 2.0], [1.966, 3.36, 8.567], [3.294, 0.89, 6.89]]}}, "structure_relaxed_by_dft": {"cubic_cell_side_angstrom": 10.932, "positions_angstrom": {"Hf": [[10.565, 2.88, 2.95], [7.56, 6.353, 6.959], [2.474, 4.27, 2.094], [3.454, 1.422, 10.768], [8.984, 5.678, 0.934], [8.868, 10.146, 10.593], [0.156, 9.323, 2.804], [6.658, 9.575, 8.037], [1.084, 10.13, 8.646], [2.301, 0.973, 3.239], [0.271, 2.555, 6.161], [5.018, 2.31, 4.428], [6.085, 7.639, 10.803], [1.884, 8.797, 5.552], [0.824, 7.529, 0.416]], "La": [[3.348, 6.988, 8.612], [3.555, 7.438, 2.56], [10.126, 6.059, 4.186], [8.328, 2.65, 9.217]], "O": [[2.704, 9.746, 7.352], [3.789, 3.339, 0.536], [0.653, 4.578, 2.876], [1.417, 2.455, 1.815], [1.211, 0.994, 7.511], [10.087, 0.934, 9.935], [1.8, 8.618, 1.805], [10.798, 6.992, 7.672], [1.682, 8.331, 9.646], [7.753, 8.606, 0.015], [3.394, 2.853, 3.354], [8.039, 7.953, 8.258], [10.893, 3.424, 8.02], [7.137, 5.882, 0.1], [7.654, 0.301, 1.056], [10.31, 7.038, 2.008], [3.686, 0.76, 4.81], [1.001, 4.708, 5.734], [8.676, 5.115, 7.988], [3.727, 8.896, 4.57], [3.588, 0.433, 1.702], [4.624, 6.181, 10.419], [7.635, 5.165, 5.211], [0.276, 9.489, 6.649], [2.922, 5.466, 3.78], [7.741, 6.302, 2.679], [1.585, 5.242, 9.192], [9.772, 1.923, 1.299], [1.531, 10.218, 4.193], [0.709, 7.821, 4.296], [5.594, 7.174, 4.206], [0.742, 0.221, 2.051], [9.529, 10.074, 3.923], [7.603, 0.008, 9.107], [5.239, 8.675, 1.377], [7.213, 3.279, 6.985], [6.269, 8.021, 6.524], [2.163, 6.063, 1.072], [9.839, 3.704, 4.951], [2.353, 2.82, 6.417], [5.172, 0.491, 10.588], [5.159, 5.208, 2.173], [5.78, 5.691, 7.514], [5.359, 8.536, 9.178], [4.81, 4.308, 5.272], [6.775, 9.969, 4.165], [9.516, 4.244, 10.439], [2.775, 6.837, 6.21], [9.257, 1.582, 6.182], [4.885, 2.165, 6.559], [1.823, 0.098, 10.367], [6.776, 3.489, 3.685], [6.882, 1.434, 5.18], [7.067, 3.172, 0.42], [3.507, 4.609, 7.626], [8.824, 1.765, 3.728], [10.415, 9.42, 0.772], [1.442, 2.569, 10.344], [5.883, 1.378, 2.68], [10.15, 6.682, 10.439], [9.03, 4.123, 2.298], [3.48, 1.834, 8.753], [5.718, 3.515, 9.233], [0.778, 1.886, 4.346], [8.303, 9.97, 6.57], [10.103, 9.471, 8.952], [8.952, 7.424, 5.809], [5.275, 10.316, 6.666]], "Ta": [[6.383, 5.564, 3.63], [5.338, 3.837, 7.445], [8.353, 0.088, 5.001], [0.426, 1.238, 0.377], [2.822, 5.012, 5.624], [5.504, 9.044, 5.187], [9.718, 8.453, 7.273], [8.034, 3.087, 5.255]], "Zr": [[10.46, 5.371, 8.918], [5.625, 10.732, 1.414], [5.497, 4.465, 0.163], [7.713, 2.18, 1.987], [1.97, 3.355, 8.552], [3.304, 0.87, 6.874]]}}, "run_times": ["melt and quench on the learned potential PET-MAD-S 1.6 (with VASP's single points, to correct its pressure), 6 runs (98 to 101 atoms): 5,444 to 9,568 s each on 4 vCPUs (AMD EPYC, Intel Xeon).", "r²SCAN+rVV10 relaxation in VASP, 6 runs (98 to 101 atoms): 334 to 1,032 s each on 16 vCPUs (AMD EPYC, Intel Xeon).", "r²SCAN response to a field in VASP, 4 runs (98 to 101 atoms): 1,382 to 3,713 s each on 16 vCPUs (AMD EPYC, Intel Xeon).", "r²SCAN+rVV10 force constants in VASP, 4 runs (98 to 101 atoms): 537 to 1,806 s each on 16 vCPUs (AMD EPYC).", "r²SCAN+rVV10 elastic constants in VASP, 6 runs (98 to 101 atoms): 1,475 to 2,537 s each on 16 vCPUs (AMD EPYC, Intel Xeon).", "HSE06 levels in VASP, 4 runs (98 to 101 atoms): 451 to 517 s each on 16 vCPUs (AMD EPYC).", "r²SCAN optical spectrum in VASP, 4 runs (98 to 101 atoms): 1,005 to 1,552 s each on 16 vCPUs (AMD EPYC, Intel Xeon)."]}